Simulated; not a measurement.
{"formula": "C4H14F5InN2", "space_group": "Ibam", "property": "lattice thermal conductivity", "of": {"temperature_K": 300}, "method": {"name": "the phonons' Boltzmann equation by relaxation times, with three-phonon and isotope scattering, and wave-like tunnelling between branches, on forces from r²SCAN+rVV10", "program": "The DFT code and phono3py 4.13, with our own scripts for the force constants", "known_error": "In our tests near 300 K, some in PBEsol, crystals that were too anharmonic for this method or had imaginary modes came out at 0.3 to 4 times the measured value."}, "notes": ["Hydrogen's zero-point motion is large, and its effect on the force constants is left out. An element's sites are numbered in the order in which the structure lists them.", "Wavevectors q are in the reciprocal axes of the conventional cell. After ≡ comes the shortest equivalent one.", "The remaining notes are on the crystal's structure and ground state.", "The gap in r²SCAN+rVV10 is typically 20 to 30% too narrow, by our tests."], "caution": "Some of these results are doubtful; see the notes after them.", "values": {"conductivity_W_per_m_K": null}, "structure": {"cell": {"a": 9.047, "b": 11.258, "c": 8.484}, "sites": [["N", "8j", 0.2136, 0.2832, 0], ["H", "8j", 0.205, 0.1929, 0], ["H", "16k", 0.0065, 0.3044, 0.1047], ["H", "16k", 0.1392, 0.4999, 0.1037], ["H", "16k", 0.2302, 0.1896, 0.3991], ["In", "4a", 0, 0, 0.25], ["C", "8j", 0.0641, 0.337, 0], ["C", "8j", 0.0761, 0.4713, 0], ["F", "4c", 0, 0, 0], ["F", "16k", 0.1604, 0.1296, 0.2414]], "relaxed_in": "r²SCAN+rVV10", "starting_structure": "a measured one from the Crystallography Open Database"}, "ground_state": {"method": "r²SCAN+rVV10", "program": "dft", "energy_above_hull_meV_per_atom": 51, "magnetic_order": "none"}, "notes_on_the_results": {"notes": ["The conductivity isn't settled, since the fitted force constants give imaginary phonons, among them one of 26i cm⁻¹ at the zone-boundary point q = (0, 0, 1) ≡ (0, 1, 0) (in the Brillouin zone of Ibam), with 58% of its kinetic energy on F (34% on F1 and 24% on F2), 20% on C (11% on C1) and 15% on N, so the crystal may be unstable at 0 K in this method, though the error from the fit or the k-points can be as large in a soft mode.", "With the imaginary modes simply left out, phono3py gives 1.2 W/(m K) at 300 K, as a mean over directions, with principal values from 0.83 to 1.7. That is by relaxation times and tunnelling, and without four-phonon scattering. It may be far off, and counts as no value. In our test in DFT, five real crystals with modes of up to 110i cm⁻¹ came out at 0.3 to 1.9 times their measured conductivities.", "Its harmonic spectrum, by frozen waves, leaves it unsettled whether any mode is imaginary. The lowest came out at 23i cm⁻¹ at the zone-boundary point q = (0, 0, 1) ≡ (0, 1, 0)."]}, "run_times": {"this_property": ["Drawing of randomly displaced supercells: 6 s on 4 vCPUs (Intel Xeon).", "r²SCAN+rVV10 single point, 40 runs: from 7 s (208 atoms, 2 k-points) to 39 s (260 atoms, 4 k-points) on 16 vCPUs, summing to 10 min.", "r²SCAN DFPT permittivity and Born charges with their ground state (52 atoms, 3×3×3 k-mesh, further k-points of its own for the field's response): 27 s on 16 vCPUs (Intel Xeon).", "phono3py, harmonic phonons, after a fit of force constants to given forces (52 atoms, 90 q-points): 4.2 min on 16 vCPUs (AMD EPYC).", "phono3py, phonon Boltzmann transport by relaxation times with three-phonon scattering, after a fit of force constants to given forces (52 atoms, 90 q-points): 7.1 min on 16 vCPUs (AMD EPYC).", "Together these used 5.9 vCPU-hours."]}}